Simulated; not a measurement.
{"formula": "KSmPdO3", "space_group": "C2/m", "property": "band gap under pressure", "method": {"name": "r²SCAN, from cells of slightly less and more volume with the shape and atoms relaxed, at 0 K", "program": "our DFT code", "known_error": "In our tests of r²SCAN on nine mostly stiff crystals without moments, the gap's dE/d ln V was on average 1.0 eV from the measured one and its dE/dP 7 meV per GPa, though a soft crystal's error per GPa can be many times that; none of those tests used our PAW files with 4f in the core."}, "notes": ["With 4f held in the core, the band edges are those of the other electrons, and the real crystal may have a 4f level between them.", "The remaining notes are on the crystal's structure and ground state.", "Sm is calculated as trivalent, with its 4f electrons held in the core, so their moment and levels are left out. Its PAW file is pslibrary's, regenerated with an added f projector that was set by agreement with VASP.", "Sm's empty 4f level may really lie below the conduction band, and narrow the gap."], "caution": "Some of these results are doubtful; see the notes after them.", "values": {"gap_slope_with_pressure_meV_per_GPa": 6.5, "gap_slope_with_log_volume_eV": -0.47, "least_direct_gap_slope_with_log_volume_eV": -0.83, "hydrostatic_bulk_modulus_GPa": 72.4}, "structure": {"cell": {"a": 13.119, "b": 3.922, "c": 7.361, "beta": 104.68}, "sites": [["K", "4i", 0.1433, 0, 0.0642], ["Sm", "4i", 0.1496, 0, 0.5774], ["Pd", "4i", 0.4933, 0, 0.7252], ["O", "4i", 0.0063, 0, 0.309], ["O", "4i", 0.3305, 0, 0.6325], ["O", "4i", 0.3474, 0, 0.2239]], "relaxed_in": "r²SCAN", "starting_structure": "a measured one from the Crystallography Open Database"}, "ground_state": {"method": "r²SCAN", "program": "our DFT code", "energy_above_hull_meV_per_atom": 0, "band_gap_eV": 0.97, "magnetic_order_without_4f_moments": "none"}, "notes_on_the_results": {"notes": ["With 2% less and more volume (steps of 0.02 in ln V), and the shape and atoms relaxed, the pressure changes by +1.52 and −1.37 GPa, which is a bulk modulus of 72.4 GPa. Each 1% of volume changes a by 0.17%, b by 0.13% and c by 0.70%, and the angles too.", "The r²SCAN gap changes by +10 meV when squeezed and by −9 meV when stretched, so dE/d ln V is −0.47 eV and dE/dP is 6.5 meV per GPa.", "The least direct gap changes by +16 meV when squeezed and by −17 meV when stretched, so its dE/d ln V is −0.83 eV and its dE/dP is 11.4 meV per GPa.", "A slope of under 1 eV in the volume is within the method's error, so even its sign is unsure.", "The remaining notes are on the crystal's structure and ground state.", "In our tests on compounds of Rh, Ir, Pd, Pt or Au with oxygen or a halogen, so narrow a gap in r²SCAN was typically 45 to 65% narrower than HSE06's, which may itself be too wide."]}, "run_times": {"this_property": ["Our DFT code, r²SCAN relaxation in a fixed cell, 7 runs (12 atoms, 225 k-points): from 12 s (3 steps) to 36 s (6 steps) on 16 vCPUs (AMD EPYC), summing to 2.3 min.", "Our DFT code, r²SCAN single point with band energies, 3 runs (12 atoms, 128 k-points, bands at 65 k-points): 7 to 8 s each on 16 vCPUs (AMD EPYC), summing to 23 s.", "Together these used 43 vCPU-minutes."]}}